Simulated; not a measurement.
{"formula": "InAl11O17", "space_group": "P6_3/mmc", "property": "Seebeck coefficient against doping and temperature", "of": {"carriers": "holes"}, "method": {"name": "Boltzmann equation at a constant relaxation time, on r²SCAN's bands with spin–orbit coupling", "program": "The DFT code and BoltzTraP2 26.3.1", "known_error": "In our only tests with gaps over 1 eV in r²SCAN, on three oxides and TiCoSb, whose gaps reach 2.2 eV, it fell short of all 14 measured coefficients, typically by a third."}, "notes": ["BoltzTraP2 interpolated the bands from 29 k-points that symmetry leaves distinct, and misses further points near the edges by about 1 meV.", "Each mass is that of one parabolic band with as many holes and the same conductivity or Seebeck coefficient.", "While one sign of carrier conducts, the coefficient depends on how the relaxation time changes with energy, and not on its length. The second set of values has scattering in proportion to the density of states, which in doped crystals missed measurements by more, nearly always falling short, and sometimes had the wrong sign.", "The highest power factor is sought among the dopings of 10¹⁷ to 10²¹ per cm³ that give the coefficient the carriers' own sign, and leave the Fermi level within 0.5 eV of the gap.", "Doping only moves the Fermi level in the static crystal's bands, which is crude at 10²¹ per cm³. Phonon drag and polarons are left out, and whether the crystal can be so doped or so heated isn't calculated.", "The remaining notes are on the crystal's structure and ground state.", "The gap in r²SCAN is typically 20 to 30% too narrow, by our tests."], "caution": "Some of these results are doubtful; see the notes after them.", "values": {"net_doping_per_cm3": [1e+18, 1e+19, 1e+20, 1e+21], "seebeck_coefficient_microvolt_per_K": {"300 K": [714, 515, 317, 121], "600 K": [755, 556, 357, 153], "900 K": [769, 570, 371, 165]}, "seebeck_coefficient_with_scattering_by_density_of_states_microvolt_per_K": {"300 K": [710, 512, 316, 142], "600 K": [786, 588, 390, 194], "900 K": [808, 610, 411, 208]}, "seebeck_coefficient_by_axis_microvolt_per_K": {"a": {"300 K": [713, 515, 317, 121], "600 K": [755, 556, 357, 153], "900 K": [768, 569, 370, 164]}, "c": {"300 K": [727, 529, 330, 115], "600 K": [763, 565, 366, 164], "900 K": [804, 606, 408, 213]}}, "conductivity_over_relaxation_time_1e18_per_ohm_m_s": {"300 K": [0.0062, 0.061, 0.61, 5.6], "600 K": [0.0053, 0.053, 0.52, 4.9], "900 K": [0.0047, 0.047, 0.46, 4.3]}, "conductivity_over_relaxation_time_by_axis_1e18_per_ohm_m_s": {"a": {"300 K": [0.0091, 0.09, 0.9, 8.2], "600 K": [0.0077, 0.077, 0.77, 7.2], "900 K": [0.0068, 0.068, 0.68, 6.4]}, "c": {"300 K": [0.00036, 0.0036, 0.037, 0.37], "600 K": [0.00033, 0.0033, 0.032, 0.3], "900 K": [0.00032, 0.0032, 0.032, 0.31]}}, "fermi_level_below_the_valence_band_top_eV": {"300 K": [-0.16, -0.1, -0.04, 0.04], "600 K": [-0.36, -0.24, -0.12, 0.02], "900 K": [-0.57, -0.4, -0.21, -0.01]}, "conductivity_mass_in_electron_masses": {"300 K": [4.6, 4.6, 4.6, 5.0], "600 K": [5.4, 5.4, 5.4, 5.8], "900 K": [6.0, 6.0, 6.1, 6.5]}, "seebeck_mass_in_electron_masses": {"300 K": [5.5, 5.5, 5.4, 4.5], "600 K": [3.8, 3.8, 3.7, 3.1], "900 K": [2.8, 2.8, 2.8, 2.3]}, "highest_power_factor_over_relaxation_time_1e10_W_per_m_K2_s": {"300 K": 9.5, "600 K": 12, "900 K": 12}, "doping_at_that_power_factor_per_cm3": {"300 K": 5e+20, "600 K": 7e+20, "900 K": 7e+20}, "seebeck_coefficient_at_that_power_factor_microvolt_per_K": {"300 K": 179, "600 K": 188, "900 K": 197}, "gap_of_these_bands_eV": 4.03}, "structure": {"cell": {"a": 5.597, "c": 22.855}, "sites": [["In", "2c", "1/3", "2/3", 0.25], ["Al", "2a", 0, 0, 0], ["Al", "4f", "1/3", "2/3", 0.5247], ["Al", "4f", "1/3", "2/3", 0.6752], ["Al", "12k", 0.1673, 0.3346, 0.1053], ["O", "2d", "1/3", "2/3", 0.75], ["O", "4e", 0, 0, 0.1396], ["O", "4f", "1/3", "2/3", 0.0548], ["O", "12k", 0.157, 0.314, 0.5491], ["O", "12k", 0.4985, 0.997, 0.1436]], "relaxed_in": "r²SCAN", "starting_structure": "a calculated one from the Materials Project"}, "ground_state": {"method": "r²SCAN", "program": "dft", "energy_above_hull_meV_per_atom": 38, "magnetic_order": "none"}, "notes_on_the_results": {"notes": ["The bands have a gap of 4.03 eV, against a gap of 4.05 eV without spin–orbit coupling.", "Within 0.3 eV of their top, the valence bands have maxima at K (2 valleys) and at H (2 valleys). Valleys with a barrier of under 15 meV between them count as one.", "The values without an axis are for grains of all orientations side by side. It can conduct under 5% as well along c as it does at best, so the coefficient there is of little use."]}, "run_times": {"this_property": ["r²SCAN+SOC single point with band energies, 2 runs (58 atoms, 16 k-points): 38 s (bands at 16 k-points) and 88 s (bands at 41 k-points) on 16 vCPUs (Intel Xeon).", "BoltzTraP2, band interpolation and Boltzmann transport (58 atoms, 8 bands, 29 irreducible k-points): 3 s on 4 vCPUs (AMD EPYC).", "BoltzTraP2, band interpolation and search for valleys (58 atoms, 8 bands, 29 irreducible k-points): 2 s on 4 vCPUs (AMD EPYC).", "Together these used 34 vCPU-minutes."]}}